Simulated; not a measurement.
{"formula": "MnPt5Sb", "space_group": "P4/mmm", "property": "plasma frequency and Fermi velocity", "method": {"name": "r²SCAN", "program": "The DFT code and BoltzTraP2 26.3.1", "known_error": "In our tests on 28 metals, its plasma frequencies missed the measured ones by 13% in the median and were mostly too high, most of all in the magnets Fe and FeSn, at 1.7 and 2.6 times the measured."}, "notes": ["BoltzTraP2 interpolated the bands from 2700 irreducible k-points. The sums over the Fermi surface are at 300 K, without spin–orbit coupling. The plasma frequency is Drude's, unscreened. All electrons are taken to have one mean free path λ, which isn't calculated. Correlations that make electrons heavier are left out.", "These are the figures of the magnetic order that is given, and can change much with that order.", "The remaining notes are on the crystal's structure and ground state.", "r²SCAN can give a metal moments that are too large, or that the real one lacks, and can choose the wrong order."], "structure": {"cell": {"a": 3.941, "c": 7.597}, "sites": [["Mn", "1a", 0, 0, 0], ["Pt", "1c", 0.5, 0.5, 0], ["Pt", "4i", 0, 0.5, 0.2574], ["Sb", "1d", 0.5, 0.5, 0.5]], "relaxed_in": "r²SCAN", "starting_structure": "a calculated one, made by putting other elements into a structure from the Materials Project or the Crystallography Open Database and relaxing it with the learned potential PET-OMat"}, "values": {"plasma_frequency_eV": 4.91, "rms_fermi_velocity_1e5_m_per_s": 6.11, "resistivity_times_mean_free_path_1e-16_ohm_m2": 14.1, "spin_polarisation_of_current_percent": 43}, "ground_state": {"method": "r²SCAN", "program": "dft", "energy_above_hull_meV_per_atom": 0, "magnetic_order": "ferromagnetic"}, "notes_on_the_results": {"notes": ["The resistivity times λ is 13.5 × 10⁻¹⁶ Ω m² in the ab plane and 15.5 along c, with a harmonic mean of 14.1.", "The mean plasma frequency is 4.15 eV for the majority spin and 2.63 eV for the minority spin, which add in squares. In these sums the two spins have 0.25 and 0.17 states per eV and atom, with root-mean-square velocities of 6.67 and 5.16 × 10⁵ m/s. With one relaxation time, the current's spin polarisation is 43%, in favour of the majority spin."]}, "run_times": {"this_property": ["r²SCAN single point with band energies, 14 runs (7 atoms, 784 k-points, spin-polarised): from 12 s (bands at 72 k-points) to 34 s (bands at 320 k-points) on 16 vCPUs (AMD EPYC), summing to 5.0 min.", "BoltzTraP2, band interpolation and Boltzmann transport, 5 runs (7 atoms): from 10 s (11 bands, 72 irreducible k-points) to 63 s (10 bands, 2,700 irreducible k-points) on 4 vCPUs (AMD EPYC), summing to 2.1 min.", "Together these used 88 vCPU-minutes."]}}